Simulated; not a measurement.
{"title": "On CuI(110), one Cu atom takes 2 PMe₃", "sort": "ligand addition", "process": "A model of a step in thermal atomic layer etching. Materials and reagents are varied systematically, so this pair needn't be a known or workable etch.", "surface": "CuI(110). The reacting atom is one of the top Cu atoms, chosen for its low coordination. It starts with 3 I as neighbours, of which no I is terminal.", "notation": "Each energy is that of its equation's right side less the left, so it's negative where energy is released. What isn't in square brackets is a gas. PMe₃ is trimethylphosphine.", "series": [{"series": "On chlorides, heavier halides and chlorinated surfaces, a metal atom takes 2 PMe₃", "what_changes": "the surface", "here": "CuI(110)"}, {"series": "On the (110) face of a copper(I) halide, a metal atom takes 2 PMe₃", "what_changes": "the compound", "here": "CuI"}, {"series": "On CuI(110), one Cu atom takes 2 of a neutral base", "what_changes": "the ligand", "here": "PMe₃"}, {"series": "On CuI(110), one Cu atom takes one PMe₃ after another", "what_changes": "their number", "here": 2}], "method": {"slab": "The slab was cut from the crystal, at r²SCAN+rVV10's lattice, as a stoichiometric and nonpolar one whose ending the learned potential PET-MAD chose. Both its sides were relaxed in r²SCAN+rVV10 before its lowest atoms were held. For this record DFT relaxed all but the 12 held atoms of the slab's 48 (Cu₂₄I₂₄), in a periodic cell of 12.68 by 12.68 Å at 71° (1.52 nm²) that is 27.5 Å high.", "dft": "Plane-wave PAW DFT in our DFT code, with a cutoff of 570 eV (around which the plane waves fade out), a 2×2 mesh of k-points shifted from Γ by 0.5 and 0.5 of a step, Gaussian smearing of 0.02 eV and a dipole correction. Each gas is one molecule in a box, at the same cutoff. Structures were converged on r²SCAN+rVV10's own forces, to 0.03 eV/Å unless a doubt says otherwise, by our optimiser, in which a learned potential only chooses the next point. Each energy is then a single point with a search for lower electronic states, magnetic ones included. The values in HSE06-D3(BJ), rev-vdW-DF2, RPBE and ωB97M-V are such single points on r²SCAN+rVV10's structures, and not those methods' own minima or saddles. RPBE has no dispersion term, so can put a state that dispersion binds, as it does a large adsorbed molecule, far too high.", "search": "Each changed surface was searched with the potential PET-MAD-S 1.6, learned from r²SCAN without spin, with D3(BJ) added, in 144 to 624 relaxations from random starts, short hot dynamics, ligands placed anew and hops of anions. Only forms in which every ligand is whole and bonded to the reacting atom, and no other metal atom has moved by over 1.6 Å, were counted. Those counts include a deeper search, from new starts and with more moves of anions, for the surface with 2 PMe₃ on its Cu atom and the surface without its Cu atom and 1 I. The vacancy was also searched without the limit on moves. Molecules' shapes and spins were searched with the learned potential OrbMol-v2. DFT relaxed the lowest one or few of each, and its own lowest is given. A lower form may exist.", "crystal": "The bulk crystal is CuI in the space group F-43m, relaxed in r²SCAN+rVV10, with a 6×6×6 mesh of k-points."}, "known_errors": ["This sort of step hasn't been checked against measurements on surfaces.", "A search with twice the effort and another seed led DFT to a form of one of the changed surfaces over 0.1 eV lower in 11 of 46 repeated cases (by up to 1.33 eV). Those repeats were made without any deeper search. On halides, slabs with 1.5 to 2.1 times the atoms changed 12 cases' energies by 0.076 eV on average (2.1% of their mean size), and by at most 0.22. VASP, on the same structures and where it found the same total moments, changed 26 cases' energies by 0.035 eV on average (1.3% of their mean size), and by at most 0.18. A finer k-mesh changed 24 cases' energies by 0.007 eV on average (0.2% of their mean size), and by at most 0.08.", "With two or more ligands on the atom, one search alone can miss a far lower form. ", "Molecules and crystals passed our check of the changes between like cases, against measured or tabulated enthalpies, which include the vibrations that these energies lack. r²SCAN+rVV10's mean errors, with their shares of the enthalpies' mean size, were 0.17 eV (5%) for 19 sublimations of halides, 0.10 eV (9%) for 13 gaseous dimers and adducts, 0.31 eV (33%) for 9 gas reactions that each exchange two to four F for Cl (half of it from InF₃ alone) and 0.33 eV (35%) for 4 reactions that form gaseous acetylacetonates. In the first two groups its values mostly lie above the enthalpies. On r²SCAN+rVV10's structures the four shares were 4, 8, 50 and 52% in HSE06-D3(BJ); 11, 10, 39 and 46% in rev-vdW-DF2; 43, 42, 41 and 53% in RPBE; 4, 5, 35 and 24% in ωB97M-V.", "Energies are electronic ones, extrapolated to no smearing, with no zero-point, thermal or entropy terms and no spin–orbit coupling. They hold for this slab and coverage, and the slab's size wasn't varied for this case.", "These are differences between minima. No barrier was calculated, nor any decomposition of the ligands, and each gas is the one written molecule, though some would condense or form larger ones."], "doubts": ["Some of these results are doubtful; see the notes after them."], "values": [{"quantity": "energy to take up the last ligand", "definition": "[the surface with 1 PMe₃ on its Cu atom] + PMe₃ → [the surface with 2 PMe₃ on its Cu atom]", "eV": {"r²SCAN+rVV10": -1.14, "HSE06-D3(BJ)": -0.99, "rev-vdW-DF2": -0.96, "RPBE": -0.13, "ωB97M-V": -0.92}, "agreement": "The 4 methods with dispersion agree on the sign, and span 0.22 eV, or 19% of r²SCAN+rVV10's value. RPBE, without dispersion, has the same sign as r²SCAN+rVV10."}, {"quantity": "energy for the atom to leave with its ligands", "definition": "[the surface with 2 PMe₃ on its Cu atom] → [the surface without its Cu atom and 1 I] + CuI(PMe₃)₂", "eV": {"r²SCAN+rVV10": 2.7, "HSE06-D3(BJ)": 3.58, "rev-vdW-DF2": 2.28, "RPBE": -0.09, "ωB97M-V": 3.08}, "agreement": "The 4 methods with dispersion agree on the sign, and span 1.30 eV, or 48% of r²SCAN+rVV10's value. RPBE, without dispersion, has the opposite sign to r²SCAN+rVV10."}, {"quantity": "energy for the atom to leave as its plain halide", "definition": "[the starting surface] → [the surface without its Cu atom and 1 I] + CuI", "eV": {"r²SCAN+rVV10": 3.74, "HSE06-D3(BJ)": 4.42, "rev-vdW-DF2": 3.17, "RPBE": 1.77, "ωB97M-V": 3.94}, "agreement": "The 4 methods with dispersion agree on the sign, and span 1.25 eV, or 33% of r²SCAN+rVV10's value. RPBE, without dispersion, has the same sign as r²SCAN+rVV10."}, {"quantity": "energy of the whole removal from this site", "definition": "[the starting surface] + 2 PMe₃ → [the surface without its Cu atom and 1 I] + CuI(PMe₃)₂", "eV": {"r²SCAN+rVV10": 0.15, "HSE06-D3(BJ)": 1.2, "rev-vdW-DF2": 0.08, "RPBE": -0.7, "ωB97M-V": 0.94}, "agreement": "The 4 methods with dispersion agree on the sign, and span 1.12 eV, at least twice the size of r²SCAN+rVV10's value. RPBE, without dispersion, has the opposite sign to r²SCAN+rVV10."}, {"quantity": "energy of the vacancy's healing", "definition": "[the surface without its Cu atom and 1 I] → [the surface without its Cu atom and 1 I, with its other metal atoms free to change sites]", "eV": {"HSE06-D3(BJ)": -0.4, "rev-vdW-DF2": -0.82, "RPBE": -0.42, "ωB97M-V": -0.46}}, {"quantity": "energy of the whole removal from the bulk crystal", "definition": "[one Cu atom's share of the bulk crystal] + 2 PMe₃ → CuI(PMe₃)₂", "eV": {"r²SCAN+rVV10": -0.88, "HSE06-D3(BJ)": -0.41, "rev-vdW-DF2": -0.79, "RPBE": -1.05, "ωB97M-V": -0.54}, "agreement": "The 4 methods with dispersion agree on the sign, and span 0.47 eV, or 53% of r²SCAN+rVV10's value. RPBE, without dispersion, has the same sign as r²SCAN+rVV10."}], "notes": ["With 2 PMe₃, the Cu atom has moved 5.2 Å from its site, and is already partly removed.", "The energies of leaving and removal are to the vacancy at the atom's own site. Adding the energy of healing gives them once its neighbours have moved."], "states": {"about": "All of these are r²SCAN+rVV10's, unless a key names another method. An atom's number is its place in the cell, and a bonded neighbour is any atom within about 1.3 times the sum of the covalent radii. A slab's gap and edges are those of the whole thin slab at its k-points, surface states and underside included, so they aren't the material's own. Those points omit Γ, so they can overstate even the slab's gap, and serve only to compare states. Where a molecule has no bound empty level, its LUMO is a state of its box. The dipole is the whole cell's, and is positive where its positive end is on top. Numbers differ from state to state. Positions are those of the reacting atom, its ligands and their bonded neighbours, or of the atoms around a vacancy, with the vacuum along +z.", "each": [{"state": "the starting surface", "formula": "Cu₂₄I₂₄", "bonded_neighbours_Å": {"Cu16": "I42 2.52, I38 2.52, I35 2.53"}, "bonds_that_tie_it_to_the_surface_Å": {"Cu16": [2.52, 2.52, 2.53]}, "bader_charges_e": {"Cu16": 0.36}, "gap_eV": {"r²SCAN+rVV10": 2.58, "HSE06-D3(BJ)": 3.56}, "band_edges_from_the_vacuum_eV": {"r²SCAN+rVV10": {"highest_filled": -5.01, "lowest_empty": -2.44}, "HSE06-D3(BJ)": {"highest_filled": -5.78, "lowest_empty": -2.23}}, "dipole_e_Å": 0.01, "positions_Å": "Cu16 4.21 -0.46 11.79; I35 4.22 1.65 10.40; I38 6.33 -1.45 12.74; I42 2.10 -1.45 12.74"}, {"state": "the surface with 1 PMe₃ on its Cu atom", "formula": "Cu₂₄PC₃H₉I₂₄", "other_starts_relaxed_by_dft_lie_higher_by_eV": [0.0, 0.0], "bonded_neighbours_Å": {"Cu16": "P49 2.19, I35 2.62, I38 2.68, I42 2.68"}, "bonds_that_tie_it_to_the_surface_Å": {"Cu16": [2.62, 2.68, 2.68]}, "ligands'_bonds_to_metal_atoms_Å": ["PMe₃: P49–Cu16 2.19"], "rise_from_its_starting_place_Å": 0.93, "bader_charges_e": {"Cu16": 0.33, "P49": 1.77, "sum over the ligands": 0.2}, "gap_eV": {"r²SCAN+rVV10": 2.33, "HSE06-D3(BJ)": 3.33}, "dipole_e_Å": 0.58}, {"state": "the surface with 2 PMe₃ on its Cu atom", "formula": "Cu₂₄P₂C₆H₁₈I₂₄", "other_starts_relaxed_by_dft_lie_higher_by_eV": [0.07, 0.11, 0.11], "bonded_neighbours_Å": {"Cu16": "P49 2.20, P62 2.21, I38 2.73, I39 2.81"}, "bonds_that_tie_it_to_the_surface_Å": {"Cu16": [2.73, 2.81]}, "ligands'_bonds_to_metal_atoms_Å": ["PMe₃: P49–Cu16 2.20", "PMe₃: P62–Cu16 2.21"], "rise_from_its_starting_place_Å": 2.41, "bader_charges_e": {"Cu16": 0.26, "P49": 1.77, "P62": 1.77, "sum over the ligands": 0.37}, "gap_eV": {"r²SCAN+rVV10": 2.28, "HSE06-D3(BJ)": 3.28}, "band_edges_from_the_vacuum_eV": {"r²SCAN+rVV10": {"highest_filled": -3.78, "lowest_empty": -1.5}, "HSE06-D3(BJ)": {"highest_filled": -4.51, "lowest_empty": -1.24}}, "dipole_e_Å": 1.09, "positions_Å": "Cu16 8.70 -1.33 14.20; I38 6.38 -1.36 12.76; I39 10.77 -1.43 12.30; P49 9.04 0.63 15.15; C50 10.72 1.29 14.95; C51 8.82 0.64 16.97; C52 7.98 2.01 14.62; H53 11.45 0.58 15.33; H54 10.83 2.25 15.48; H55 10.92 1.45 13.89; H56 9.52 -0.06 17.42; H57 9.00 1.64 17.37; H58 7.81 0.33 17.21; H59 8.13 2.18 13.56; H60 6.93 1.74 14.77; H61 8.20 2.92 15.17; P62 8.93 -3.31 15.16; C63 8.86 -3.30 16.98; C64 7.68 -4.55 14.72; C65 10.51 -4.17 14.84; H66 7.92 -2.85 17.31; H67 9.68 -2.71 17.38; H68 8.93 -4.32 17.38; H69 7.88 -5.51 15.19; H70 7.68 -4.68 13.63; H71 6.69 -4.20 15.01; H72 10.56 -5.11 15.38; H73 11.34 -3.53 15.13; H74 10.60 -4.37 13.77"}, {"state": "PMe₃", "formula": "PC₃H₉", "bader_charges_e": {"P1": 1.6}}, {"state": "the surface without its Cu atom and 1 I", "formula": "Cu₂₃I₂₃", "bonded_neighbours_Å": {"I40": "Cu23 2.47, Cu20 2.51", "I36": "Cu21 2.45, Cu11 2.51", "Cu15": "I43 2.51, I28 2.51, I29 2.52", "Cu21": "I36 2.45, I37 2.48", "I33": "Cu17 2.53, Cu2 2.56, Cu8 2.58", "Cu16": "I38 2.52, I30 2.53, I32 2.54", "Cu17": "I33 2.53, I39 2.55, I25 2.56", "Cu2": "I45 2.55, I33 2.56, I24 2.67, I29 2.69"}, "gap_eV": {"r²SCAN+rVV10": 1.85, "HSE06-D3(BJ)": 2.79}, "dipole_e_Å": -0.33, "positions_Å": "Cu2 8.48 0.34 8.25; Cu15 4.23 -0.35 7.65; Cu16 1.41 3.63 10.55; Cu17 7.30 3.72 10.51; Cu21 8.50 -1.51 11.91; I33 8.38 1.44 10.55; I36 6.22 -1.36 12.77; I40 2.30 -1.13 12.64"}, {"state": "CuI(PMe₃)₂", "formula": "CuP₂C₆H₁₈I", "bonded_neighbours_Å": {"Cu1": "P16 2.18, P3 2.18, I2 2.53"}, "bader_charges_e": {"Cu1": 0.25, "I2": -0.62, "P3": 1.76, "P16": 1.76}, "homo_lumo_gap_eV": {"r²SCAN+rVV10": 3.5, "HSE06-D3(BJ)": 4.21}, "positions_Å": "Cu1 9.49 9.56 9.04; I2 7.88 9.93 7.14; P3 8.45 8.37 10.55; C4 6.92 9.17 11.12; C5 7.84 6.79 9.87; C6 9.23 7.84 12.12; H7 6.35 8.51 11.77; H8 6.33 9.44 10.25; H9 7.16 10.08 11.66; H10 7.21 6.26 10.59; H11 8.68 6.15 9.59; H12 7.27 7.01 8.96; H13 10.12 7.24 11.90; H14 9.55 8.72 12.68; H15 8.55 7.25 12.73; P16 11.35 10.57 8.52; C17 12.03 9.97 6.94; C18 11.10 12.34 8.19; C19 12.82 10.57 9.61; H20 12.89 10.57 6.62; H21 11.24 10.01 6.19; H22 12.34 8.93 7.04; H23 12.01 12.80 7.80; H24 10.81 12.85 9.11; H25 10.29 12.44 7.47; H26 12.57 11.02 10.57; H27 13.14 9.54 9.79; H28 13.65 11.13 9.16"}, {"state": "CuI", "formula": "CuI", "bonded_neighbours_Å": {"Cu1": "I2 2.32"}, "bader_charges_e": {"Cu1": 0.34, "I2": -0.34}}, {"state": "the surface without its Cu atom and 1 I, with its other metal atoms free to change sites", "formula": "Cu₂₃I₂₃", "other_starts_relaxed_by_dft_lie_higher_by_eV": [0.08, 0.12], "bonded_neighbours_Å": {"I34": "Cu16 2.56, Cu17 2.57, Cu15 2.60", "I40": "Cu20 2.50, Cu23 2.51", "Cu11": "I30 2.54, I32 2.55, I28 2.56", "Cu17": "I26 2.56, I34 2.57, I39 2.59", "Cu16": "I34 2.56, I33 2.57, I38 2.59", "Cu15": "I34 2.60, I43 2.65, I26 2.94, I33 2.95", "Cu5": "I46 2.56, I28 2.57, I27 2.61", "Cu12": "I37 2.53, I24 2.55, I35 2.67"}, "gap_eV": {"r²SCAN+rVV10": 1.45, "HSE06-D3(BJ)": 2.37}, "dipole_e_Å": -0.17}]}, "notes_on_the_results": {"doubts": ["In the surface with 1 PMe₃ on its Cu atom two Cu atoms are only 2.71 Å apart, against 3.34 at the start, so they may have bonded.", "In the surface with 2 PMe₃ on its Cu atom two Cu atoms are only 2.56 Å apart, against 3.34 at the start, so they may have bonded.", "In the surface without its Cu atom and 1 I two Cu atoms are only 2.52 Å apart, against 3.34 at the start, so they may have bonded.", "Against the bulk crystal the vacancy costs 1.03 eV in r²SCAN+rVV10 but 1.61 in HSE06-D3(BJ), so its form may be peculiar to the former."]}, "run_times": ["r²SCAN+rVV10 relaxation in our DFT code, with the learned potential PET-MAD choosing the steps, 12 runs (46 to 74 atoms): 52 to 710 s each on 16 vCPUs (AMD EPYC, Intel Xeon).", "r²SCAN+rVV10 single point in our DFT code, with a search for lower electronic states, 12 runs (46 to 74 atoms): 168 to 539 s each on 16 vCPUs (AMD EPYC, Intel Xeon, Intel Xeon 6975P-C).", "search for low forms with the learned potential PET-MAD and D3(BJ), 7 runs (46 to 74 atoms): 577 to 2,035 s each on 16 vCPUs (AMD EPYC, Intel Xeon).", "search for low forms with the learned potential PET-MAD and D3(BJ) (48 atoms): 972 s on 32 vCPUs (AMD EPYC).", "rev-vdW-DF2 single point in our DFT code, with a search for lower electronic states, 5 runs (46 to 74 atoms): 75 to 485 s each on 16 vCPUs (AMD EPYC, Intel Xeon).", "RPBE single point in our DFT code, with a search for lower electronic states, 5 runs (46 to 74 atoms): 69 to 242 s each on 16 vCPUs (AMD EPYC, Intel Xeon).", "HSE06-D3(BJ) single point in our DFT code, with a search for lower electronic states, 2 runs (46 to 48 atoms): 32 to 35 s each on one H200.", "ωB97M-V single point in our DFT code, with a search for lower electronic states, 3 runs (46 to 48 atoms): 91 to 99 s each on one H200.", "HSE06-D3(BJ) single point in our DFT code, with a search for lower electronic states, 3 runs (46 to 74 atoms): 32 to 39 s each on one H100.", "ωB97M-V single point in our DFT code, with a search for lower electronic states, 2 runs (61 to 74 atoms): 110 to 126 s each on one H100.", "search for a molecule's low forms with the learned potential OrbMol-v2, 3 runs (2 to 28 atoms): 12 to 58 s each on 8 vCPUs (AMD EPYC, Intel Xeon).", "r²SCAN+rVV10 relaxation of a molecule in our DFT code, with the learned potential OrbMol-v2 choosing the steps, 3 runs (2 to 28 atoms): 15 to 59 s each on 16 vCPUs (AMD EPYC).", "r²SCAN+rVV10 single point of a molecule in our DFT code, with a search for lower electronic states, 2 runs (2 to 13 atoms): 38 to 42 s each on 8 vCPUs (AMD EPYC).", "rev-vdW-DF2 single point of a molecule in our DFT code, with a search for lower electronic states, 2 runs (2 to 13 atoms): 19 to 22 s each on 8 vCPUs (AMD EPYC).", "RPBE single point of a molecule in our DFT code, with a search for lower electronic states, 2 runs (2 to 13 atoms): 13 to 14 s each on 8 vCPUs (AMD EPYC).", "HSE06-D3(BJ) single point of a molecule in our DFT code, with a search for lower electronic states, 2 runs (2 to 13 atoms): 29 to 32 s each on 8 vCPUs (AMD EPYC).", "ωB97M-V single point of a molecule in our DFT code, with a search for lower electronic states, 2 runs (2 to 13 atoms): 83 to 99 s each on 8 vCPUs (AMD EPYC).", "r²SCAN+rVV10 single point of a molecule in our DFT code, with a search for lower electronic states (28 atoms): 102 s on 16 vCPUs (Intel Xeon).", "rev-vdW-DF2 single point of a molecule in our DFT code, with a search for lower electronic states (28 atoms): 116 s on 16 vCPUs (Intel Xeon).", "RPBE single point of a molecule in our DFT code, with a search for lower electronic states (28 atoms): 30 s on 16 vCPUs (Intel Xeon).", "HSE06-D3(BJ) single point of a molecule in our DFT code, with a search for lower electronic states (28 atoms): 15 s on one H100.", "ωB97M-V single point of a molecule in our DFT code, with a search for lower electronic states (28 atoms): 28 s on one H100.", "r²SCAN+rVV10 single point of the bulk crystal in our DFT code, with a search for lower electronic states (2 atoms): 5 s on 16 vCPUs (AMD EPYC).", "rev-vdW-DF2 single point of the bulk crystal in our DFT code, with a search for lower electronic states (2 atoms): 4 s on 16 vCPUs (AMD EPYC).", "RPBE single point of the bulk crystal in our DFT code, with a search for lower electronic states (2 atoms): 4 s on 16 vCPUs (AMD EPYC).", "HSE06-D3(BJ) single point of the bulk crystal in our DFT code, with a search for lower electronic states (2 atoms): 12 s on one H200.", "ωB97M-V single point of the bulk crystal in our DFT code, with a search for lower electronic states (2 atoms): 19 s on one H200."]}